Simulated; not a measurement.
{"formula": "MgHf2Au6", "space_group": "C2/m", "property": "optical response and colour of a metal", "method": {"name": "r²SCAN", "program": "dft", "known_error": "In our tests on 21 metals, its reflectance near 633 nm missed the measured one by 4 percentage points in the median, but by 19 to 28 in copper, TiN and AuAl₂, and in an earlier test by 38 in VN."}, "notes": ["The spectrum is that of independent particles, without local fields or spin–orbit coupling. The free electrons' damping isn't calculated, but taken as 0.1 eV. The transitions between bands are smeared by 0.1 eV, and their lifetimes, which would smooth peaks and dips, are left out.", "A reflectance is a flat surface's at normal incidence, and the colour is that of its mirror reflection in daylight. They and ε are means over polarisations. The film is free-standing and has that mean ε, and the sunlight is AM1.5G. The sphere is far smaller than the wavelength, and a value for a range is a mean over photon energy.", "r²SCAN puts the filled d bands of Au too high, so any transitions from them begin too low, in a true metal by some tenths of an eV.", "The lowest plasmon is taken as the first energy at which ε₁ rises through zero with an ε₂ under 2, or under 5 if that zero is sharp. The strongest peak of energy loss can lie far higher. Over 8 eV ε₁ often grazes zero, so the plasmon can be many eV wide, and another zero could have counted. Its energy hasn't been tested against measurement."], "structure": {"cell": {"a": 4.962, "b": 15.212, "c": 4.981, "beta": 119.37}, "sites": [["Mg", "2a", 0, 0, 0], ["Hf", "4h", 0, 0.163, 0.5], ["Au", "4i", 0.3282, 0, 0.6703], ["Au", "8j", 0.1672, 0.3332, 0.8312]], "relaxed_in": "r²SCAN", "starting_structure": "a calculated one from the Alexandria database"}, "values": {"unscreened_plasma_energy_of_free_electrons_eV": 3.96, "least_unscreened_plasma_energy_over_polarisations_eV": 3.24, "polarisation_of_plasmon_and_onset": "in the direction in which the crystal conducts best", "lowest_plasmon_eV": 11.49, "interband_onset_eV": null, "reflectance_percent": {"450 nm": 48, "550 nm": 47, "633 nm": 47, "650 nm": 47}, "permittivity_at_633_nm": {"ε1": 4.1, "ε2": 17}, "interband_ε2": {"0.5 eV": 37, "0.75 eV": 31, "1 eV": 25, "1.25 eV": 21, "1.5 eV": 20, "2 eV": 16, "3 eV": 15, "5 eV": 8.9}, "colour_CIELAB": {"L*": 74, "a*": 0, "b*": -1, "C*": 1}, "sunlight_absorbed_by_an_opaque_piece_percent": 47, "daylight_through_a_10_nm_film_percent": 26, "width_of_hyperbolic_range_eV": 0.0, "absorption_of_a_small_sphere_in_water_um2_per_um3": {"400 to 700 nm": 13, "700 to 1350 nm": 6.3}, "mean_interband_ε2_from_800_to_2500_nm": 26}, "ground_state": {"method": "r²SCAN", "program": "dft", "energy_above_hull_meV_per_atom": 16, "magnetic_order": "none"}, "notes_on_the_results": {"notes": ["The free electrons' plasma energy is 3.96 eV (4.7 at 7° from a, 3.9 along b and 3.2 nearly perpendicular to the ab plane). The plasmon is given for light polarised in the direction in which the crystal conducts best. That polarisation's ε₁ first rises through zero at 1.38 eV, but with an ε₂ of 17 that is too damped to count as a plasmon. The lowest zero that is sharp, or has little loss, is the plasmon at 11.49 eV.", "For light polarised in the direction in which the crystal conducts best, the ε₂ of the transitions between bands is already over 1 at 0.3 eV, the lowest energy that is looked at, so no onset is given. A clear window, in which it stays under 1 just above the plasmon, is looked for only where the plasmon lies under 5 eV.", "At 633 nm, by axis, ε is 1.6 + 19i along b, 4.8 + 17i at 45° from a and 6.1 + 13i at 15° from c. Depending on the polarisation, the reflectance runs from 40 to 52%, a contrast of 11 points by the unrounded values.", "The absorption of a small sphere of it in water has no strong, clear peak between 0.5 and 5 eV, but rises to 49 μm² per μm³ by 5 eV. The sphere's plasmon needs ε₁ near −3.5 and a small ε₂.", "From 3.82 eV to 4.70 eV, ε₁ is negative for one polarisation and positive for another, and that is the widest of several such stretches. But to count as hyperbolic it has to be larger in size than ε₂ in both, and no such range is 0.05 eV wide. Within that stretch it comes nearest at 4.20 eV, where ε is −1.5 + 9.3i along b and 1.9 + 10i nearly perpendicular to the bc plane."]}, "run_times": {"this_property": ["r²SCAN single point with independent-particle optics (9 atoms, 375 k-points, 149 bands, k·p interpolation between the k-points): 2.6 min on 4 vCPUs (AMD EPYC)."]}}